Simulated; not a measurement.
{"formula": "RbMgAuSe2", "space_group": "Cmme", "property": "band gap", "method": {"name": "HSE06, without phonons or spin–orbit coupling, but for the values that name the coupling", "program": "dft", "known_error": "In our tests on 150 semiconductors to which it gave 1 to 4 eV, HSE06 missed the measured gap by 0.3 eV on average, and was up to about 1 eV too narrow in ionic ones."}, "notes": ["The change that spin–orbit coupling makes to the gap is from HSE06 made self-consistent with it.", "In our tests on 16 gaps under 4 eV, HSE06 with the coupling was 0.2 eV narrower than measured on average, and it can be 1 eV narrower in an ionic crystal.", "Coordinates of k are in the reciprocal axes of the conventional cell."], "values": {"band_gap_eV": 2.92, "gap_type": "indirect", "valence_top_at": "Γ", "conduction_bottom_at": "zone-boundary point k = (0, 1, 0)", "least_direct_gap_eV": 2.95, "least_direct_gap_at": "zone-boundary point k = (0, 1, 0)", "band_gap_with_spin_orbit_eV": 2.75, "least_direct_gap_with_spin_orbit_eV": 2.79}, "structure": {"cell": {"a": 6.44, "b": 14.193, "c": 6.039}, "sites": [["Rb", "4g", 0, 0.25, 0.2835], ["Mg", "4a", 0.25, 0, 0], ["Au", "4d", 0, 0, 0.5], ["Se", "8m", 0, 0.1158, 0.7975]], "relaxed_in": "r²SCAN+rVV10", "starting_structure": "a calculated one from the Alexandria database"}, "ground_state": {"method": "r²SCAN+rVV10", "program": "dft", "energy_above_hull_meV_per_atom": 0, "band_gap_eV": 2.43, "band_gap_with_spin_orbit_eV": 2.24, "magnetic_order": "none"}, "run_times": {"this_property": ["HSE06 single point with band energies, 2 runs (10 atoms): 12 s (3×3×3 k-mesh, bands at 1 k-point) and 23 s (36 k-points, bands at 4 k-points) on 16 vCPUs.", "HSE06+SOC single point with band energies (10 atoms, 3×3×3 k-mesh, bands at 1 k-point): 99 s on 32 vCPUs (Intel Xeon).", "Together these used 62 vCPU-minutes."]}}